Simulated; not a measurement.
{"formula": "BaInCl3", "space_group": "P2_1/m", "property": "effective masses", "method": {"name": "r²SCAN+rVV10 without spin–orbit coupling or phonons, as the bare bands' conductivity masses, averaged over each edge's carriers at 300 K", "program": "The DFT code and BoltzTraP2 26.3.1", "known_error": "We have no test on bands as narrow as its holes', whose masses depend strongly on the functional, and whose real carriers often hop as small polarons, while in our tests the electrons' masses of 12 semiconductors were 8% off HSE06's."}, "notes": ["A carrier's mass is the harmonic mean over directions.", "The distance to the next band is the least at one k-point, among the states within 0.1 eV of the edge.", "Coordinates of k are in the reciprocal axes of the conventional cell.", "The remaining notes are on the crystal's structure and ground state.", "The gap of a halide in r²SCAN+rVV10 is typically 25 to 35% too narrow, by our tests."], "structure": {"cell": {"a": 8.56, "b": 4.348, "c": 9.195, "beta": 112.76}, "sites": [["Ba", "2e", 0.0136, 0.25, 0.2499], ["In", "2e", 0.5333, 0.25, 0.2822], ["Cl", "2e", 0.1729, 0.25, 0.9975], ["Cl", "2e", 0.1684, 0.25, 0.6188], ["Cl", "2e", 0.6861, 0.25, 0.6354]], "relaxed_in": "r²SCAN+rVV10", "starting_structure": "a calculated one from the Alexandria database"}, "values": {"electron_mass_mₑ": 1.9, "electron_masses_by_direction_mₑ": {"along b": 1.3, "at 3° from [10−1]": 1.7, "at 8° from [101]": 4.9}, "electron_density_of_states_mass_mₑ": 3.0, "effective_density_of_conduction_states_at_300_K_per_cm3": 1.3e+20, "conduction_bottom_at": "zone-boundary point k = (0.5, 0, 0)", "distance_to_the_next_conduction_band_eV": 0.29, "hole_mass_mₑ": 4.6, "hole_masses_by_direction_mₑ": {"along b": 3.5, "at 3° from the normal to the bc plane": 4.1, "at 3° from c": 8.9}, "hole_density_of_states_mass_mₑ": 4.9, "effective_density_of_valence_states_at_300_K_per_cm3": 2.7e+20, "valence_top_at": "Γ", "distance_to_the_next_valence_band_eV": 0.12}, "ground_state": {"method": "r²SCAN+rVV10", "program": "dft", "energy_above_hull_meV_per_atom": 60, "magnetic_order": "none"}, "run_times": {"this_property": ["r²SCAN+rVV10 single point with band energies, 5 runs (10 atoms, 32 k-points): from 9 s (bands at 52 k-points) to 21 s (bands at 320 k-points) on 16 vCPUs (Intel Xeon), summing to 71 s.", "r²SCAN+rVV10 single point with band energies (10 atoms, 32 k-points, bands at 1 k-point): 8 s on 4 vCPUs (Intel Xeon).", "BoltzTraP2, band interpolation and Boltzmann transport (10 atoms, 4 bands, 574 irreducible k-points): 4 s on 4 vCPUs (Intel Xeon).", "Together these used 20 vCPU-minutes."]}}